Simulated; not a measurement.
{"formula": "La6ZnSb2", "space_group": "P-62m", "property": "magnetic ground state among collinear orders", "method": {"name": "r²SCAN+rVV10", "program": "dft", "known_error": "On metals with no moment on V to Ni or in an f shell in our tests, it told rightly whether a magnet has a net moment or is an antiferromagnet in 4 of 7, gave moments to 7 of 18 that have no magnetic order, and made weak magnets' moments several times too large. Its competing phases and elements may have used any of our builds. Put on one zero, their energies agreed within 0.13 meV per atom in nine of ten, but about one magnetic run in fifty ended in another state."}, "notes": ["The moments are spins alone, and a site's is that within a sphere whose radius is about 0.4 of its atom's shortest bond.", "A label such as La1 counts that element's sites, in the structure's order.", "The values with spin–orbit coupling rest on a further run, with no atom moved and the spins started along c. All the others leave it out.", "The polarisation is averaged over about 0.1 eV.", "r²SCAN+rVV10 can give a metal moments that are too large, or that the real one lacks, and can choose the wrong order."], "caution": "Some of these results are doubtful; see the notes after them.", "values": {"magnetic_order": "ferromagnetic", "kind_of_order_is_decided_in_this_method": true, "net_moment_μB_per_formula_unit": 5.66, "magnetisation_T": 0.23, "site_moments_μB": {"La1": 0.48, "La2": 0.3, "Zn": -0.07}, "spin_polarisation_at_fermi_level_percent": 38, "with_spin_orbit": {"sizes_of_spin_moments_μB": {"La": {"from": 0.3, "to": 0.48}}, "net_spin_moment_μB_per_formula_unit": 5.67}, "without_it_on_the_same_k_points": {"sizes_of_spin_moments_μB": {"La": {"from": 0.3, "to": 0.48}}, "net_spin_moment_μB_per_formula_unit": 5.67}, "list_of_orders": [{"order": "parallel spins", "energy_meV_per_magnetic_atom": 0}, {"order": "parallel spins (0.4 μB on only half of the La)", "energy_meV_per_magnetic_atom": 7.4}, {"order": "spins opposed in 2/3 of the La1–La2 pairs at 3.70 Å, none of the La2–La2 pairs at 4.52 Å and 2/3 of the bridged La2–La2 pairs at 5.80 Å (0.3 μB on La)", "energy_meV_per_magnetic_atom": 16.8}]}, "structure": {"cell": {"a": 8.646, "c": 4.518}, "sites": [["La", "3f", 0.4191, 0, 0], ["La", "3g", 0.758, 0, 0.5], ["Zn", "1a", 0, 0, 0], ["Sb", "2d", "1/3", "2/3", 0.5]], "relaxed_in": "r²SCAN+rVV10", "starting_structure": "a calculated one from the Alexandria database"}, "ground_state": {"method": "r²SCAN+rVV10", "program": "dft", "energy_above_hull_meV_per_atom": 25}, "notes_on_the_results": {"notes": ["By their coarse meshes of k-points, the list's energies can be several meV off.", "This is the lowest state found from ten collinear starts. The list's distances and energies, per La, are from rougher runs with fewer k-points, on the structure relaxed from parallel spins. With the two compared states relaxed and with the full k-points, the best other state (spins opposed in half of the La1–La2 pairs at 3.70 Å, all of La2–La2 at 4.52 Å and none of bridged La2–La2 at 5.80 Å) lies 14.1 meV per La higher. The list leaves out further states, from +18.4 up.", "The best other state has relaxed into a structure that differs from the ground state's by a strain of up to 1.6% and shifts of up to 0.05 Å. A start with parallel spins that is relaxed from there reaches no clearly lower form."]}}